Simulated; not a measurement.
{"kind": "a ferroelectric domain wall's energy and its barrier to moving", "material": "SiC", "phase": "wurtzite (P6₃mc), whose non-polar parent has flat hexagonal layers. That phase is assumed, and needn't be the stable one, nor switch in practice", "condition": "on its own relaxed lattice", "wall": "180° wall on (31-40), an IDB* with a kink every 3½ cells, whose step moves those kinks", "method": "Plane-wave PAW DFT at 0 K, with no applied field and no zero-point energy, in our DFT code, whose builds are named with the runs below. The main method is r²SCAN+rVV10, on whose forces the structures were relaxed. The periodic cell has 140 sites and two walls, and is 26 Å long. Its first two vectors are the single domain's, and its third was free. The two domains were joined at a plane and relaxed, from 3 starts. The learned potential PET-MAD then relaxed 15 shaken or shifted copies of one wall, and found no other low form that passed our tests. The step is a climbing elastic band of 7 images, on which one wall moves by 0.74 Å to its next like place, everywhere at once. PET-MAD relaxed 4 starting paths, and DFT 2 of them, with steps that the potential proposed. All that was done again in r²SCAN and PBEsol, each from its own relaxed crystal. The values in LDA and HSE06 are single points on the main method's structures, stretched to each one's own lattice, which tend to agree better than separate relaxations would. Our DFT code's energies are on a 4×2×1 k-mesh through Γ, where the relaxations had it shifted, at a cutoff of 390 eV. Its search for lower electronic states was on for each of those points, which were closed shells, without spin. A real wall moves far more easily, by small nuclei and with the help of heat.", "numerical_checks": "In a few early wurtzites and PbTiO₃, VASP's wall energies and barriers on the same structures lay within 3% of these. In 19 walls a search three times as wide changed no energy by over 0.1%, and lowered no barrier by over 3.4 mJ/m² (7%). In short cells of 17 wurtzites and PbTiO₃ the RPA's wall energies lay 3 to 14% over r²SCAN's, and its barriers within 9%. In AgI, CuI and CuBr its energies were 25 to 290% higher, and its barriers up to 41%. In nine fluorites its energies lay within 3%, but for the Pbca wall's, which were about 10 mJ/m² (35 to 71%) lower, and its barriers were up to 54% higher. In longer cells GaN's values moved by under 1%, and the energy and barrier of PbTiO₃'s 90° wall by 1.5 and 11%.", "series": ["Domain walls in SiC, on its own relaxed lattice, changing the wall", "The 180° wall on (31-40), an IDB* with a kink every 3½ cells, whose step moves those kinks, in bulk SiC that is strained across its polar axis, changing the biaxial strain", "The 180° wall on (31-40), an IDB* with a kink every 3½ cells, whose step moves those kinks, in crystals of the wurtzite family on their own lattices, changing the crystal"], "lab_check": "No measured barrier or binding energy was found, nor any directly measured wall energy, so those are unchecked. The main method met five of six marks on walls' structure and gap, which were set beforehand. At GaN's (10-10) wall one domain's Ga layers lie 7.5 pm along c from the other's N layers, against a measured 8 ± 1 (7% less), and the wall expands by 4.7 pm, against 0 ± 4, which is the miss (1.7% of the planes' spacing; Labat et al., doi:10.1021/acsnano.5b03857). That plane is lower than (11-20), as is seen. The gap there is unchanged within 0.4%, where luminescence suggests a fall of 0.55% (arXiv:1607.04036). That met its mark only barely, so small changes of a gap shouldn't be trusted. In GaN with 31% Sc, the steps between facing columns are 2% larger for the metals, and 15% smaller for N, than those imaged in a film that its authors modelled at that share (arXiv:2312.08645).", "wall_energy_mJ_per_m2": {"r²SCAN+rVV10": 530.5, "r²SCAN": 512.5, "PBEsol": 526.4, "LDA": 546.2, "HSE06": 534.5}, "barrier_to_one_step_mJ_per_m2": {"r²SCAN+rVV10": 281.3, "r²SCAN": 281.5, "PBEsol": 263.5, "LDA": 269.1, "HSE06": 286.4}, "agreement": "The methods agree on the sign of the wall's energy, and span 6% of the largest value. The methods agree on the sign of the barrier, and span 8% of the largest value.", "frame": "The wall lies in the xy plane, with the domain A above it and B below, and a step moves it upwards, so that B grows. From the non-polar parent, A's cations are shifted against its anions towards +x, and B's towards −x, and at a 90° wall both towards +z as well. A row is a line of atoms along x.", "in_r²SCAN+rVV10": {"single_domain": {"lattice_Å": {"a": 3.072, "c": 5.044}, "change_of_polarisation_as_the_wall_passes_by_Berry_phases_µC_per_cm2": 382.8}, "expansion_across_the_wall_pm": 3, "offset_of_A's_cation_lattice_from_B's_along_x_and_y_pm": [75, 0], "rows_across_the_wall": {"columns": "element, height above the wall (Å), shift along x (Å) from the middle of its three anions in the basal plane and the two along c", "rows": ["Si -6.0 -0.627", "Si -5.8 -0.627", "Si -5.3 -0.627", "Si -5.0 -0.625", "Si -4.6 -0.629", "Si -4.3 -0.625", "Si -3.8 -0.631", "Si -3.6 -0.627", "Si -3.1 -0.630", "Si -2.8 -0.631", "Si -2.3 -0.634", "Si -2.1 -0.634", "Si -1.6 -0.525", "Si -1.4 -0.636", "Si -0.9 -0.526", "Si -0.6 -0.527", "Si -0.1 -0.529", "Si 0.1 0.529", "Si 0.6 0.527", "Si 0.9 0.526", "Si 1.4 0.636", "Si 1.6 0.525", "Si 2.1 0.634", "Si 2.3 0.634", "Si 2.8 0.631", "Si 3.1 0.630", "Si 3.6 0.627", "Si 3.8 0.631", "Si 4.3 0.625", "Si 4.6 0.629", "Si 5.0 0.625", "Si 5.3 0.627", "Si 5.8 0.626", "Si 6.0 0.627", "Si 6.5 0.627"]}, "bonds_and_charges": {"about": "An ion's neighbours are the counter-ions within 1.27 times the mean of its three shortest bonds.", "in_a_domain": {"Si": {"ions_by_number_of_neighbours": {"4": 2}, "shortest_mean_longest_bond_Å": [1.881, 1.885, 1.896], "least_and_most_Bader_charge": [2.9, 2.9]}, "C": {"least_and_most_Bader_charge": [-2.9, -2.9]}}, "within_2.9_Å_of_the_wall": {"Si": {"ions_by_number_of_neighbours": {"4": 16}, "shortest_mean_longest_bond_Å": [1.848, 1.876, 1.901], "least_and_most_Bader_charge": [2.91, 2.92]}, "C": {"least_and_most_Bader_charge": [-2.92, -2.91]}}, "the_same_at_the_top_of_the_step": {"Si": {"ions_by_number_of_neighbours": {"3": 1, "4": 15}, "shortest_mean_longest_bond_Å": [1.823, 1.872, 1.93], "least_and_most_Bader_charge": [2.76, 2.94]}, "C": {"least_and_most_Bader_charge": [-2.94, -2.79]}}}, "step": {"wall's_area_in_the_cell_Å2": 55.9, "images'_energies_meV": [0, 488, 984, 805, 756, 985, 184, 56, 0], "share_of_the_step's_dipole_by_formal_charges": [0.0, 0.13, 0.3, 0.42, 0.56, 0.7, 0.93, 1.0, 1.0], "furthest_move": "Si, by 0.75 Å", "order": "The cell's 2 moving rows go one after another.", "field_that_would_tilt_every_image_below_the_start_to_first_order_MV_per_cm": 37.0}}, "in_r²SCAN": {"lattice_Å": {"a": 3.075, "c": 5.049}, "change_of_polarisation_as_the_wall_passes_by_Berry_phases_µC_per_cm2": 381.9}, "in_PBEsol": {"lattice_Å": {"a": 3.076, "c": 5.048}, "change_of_polarisation_as_the_wall_passes_by_Berry_phases_µC_per_cm2": 381.6}, "band_edges": {"about": "On the k-mesh, with the potentials lined up in the middles of the domains.", "r²SCAN+rVV10": {"gap_of_a_single_domain_eV": 2.695, "gap_of_the_cell_with_walls_eV": 2.742, "shifts_of_its_valence_and_conduction_edges_eV": [0.02, 0.06]}, "HSE06": {"gap_of_a_single_domain_eV": 3.242, "gap_of_the_cell_with_walls_eV": 3.292, "shifts_of_its_valence_and_conduction_edges_eV": [0.01, 0.06]}}, "structure_in_r²SCAN+rVV10": {"about": "The atoms within 5.5 Å of the plane where the domains were joined, in Å.", "cell": [[5.044, 0.0, 0.0], [0.0, 11.078, 0.0], [0.0, 6.39, 25.89]], "atoms": ["Si 2.070 5.022 -5.305", "C 0.174 5.021 -5.305", "Si -0.452 0.334 -5.056", "C 2.696 0.335 -5.057", "Si 2.068 2.040 -4.569", "C 0.174 2.040 -4.567", "Si -0.451 8.430 -4.317", "C 2.697 8.429 -4.319", "Si 2.068 -0.945 -3.832", "C 0.173 -0.944 -3.826", "Si -0.453 5.448 -3.583", "C 2.696 5.446 -3.583", "Si 2.068 7.149 -3.092", "C 0.173 7.151 -3.087", "Si -0.455 2.464 -2.842", "C 2.702 2.471 -2.846", "Si 2.066 4.167 -2.351", "C 0.179 4.164 -2.354", "Si -0.456 -0.516 -2.098", "C 2.707 -0.519 -2.108", "Si 2.071 1.177 -1.656", "C 0.171 1.178 -1.651", "Si -0.457 7.584 -1.360", "C 2.707 7.577 -1.368", "Si 2.072 9.272 -0.913", "C 0.172 9.275 -0.909", "Si -0.453 4.631 -0.655", "C 2.698 4.618 -0.658", "Si 2.070 6.287 -0.172", "C 0.176 6.300 -0.168", "Si 0.293 1.625 0.172", "C 2.187 1.612 0.168", "Si 2.816 3.281 0.655", "C -0.335 3.294 0.658", "Si 0.291 9.719 0.914", "C 2.192 9.716 0.909", "Si 2.821 0.329 1.360", "C -0.344 0.335 1.368", "Si 0.292 6.735 1.656", "C 2.193 6.735 1.651", "Si 2.820 8.429 2.098", "C -0.344 8.431 2.109", "Si 0.298 3.745 2.351", "C 2.184 3.749 2.354", "Si 2.818 5.449 2.841", "C -0.339 5.442 2.846", "Si 0.295 0.764 3.093", "C 2.190 0.762 3.087", "Si 2.816 2.465 3.582", "C -0.333 2.467 3.583", "Si 0.296 8.858 3.832", "C 2.190 8.857 3.826", "Si 2.814 10.561 4.318", "C -0.333 10.562 4.320", "Si 0.295 5.873 4.569", "C 2.190 5.873 4.566", "Si 2.815 7.578 5.056", "C -0.333 7.577 5.057", "Si 0.294 2.891 5.305", "C 2.189 2.892 5.304"]}, "run_times": ["r²SCAN+rVV10 relaxation of the unit cell in our DFT code, with starts or steps proposed by the learned potential PET-MAD, and its Berry phases (4 atoms): 21 s on 8 vCPUs (AMD EPYC).", "r²SCAN+rVV10 relaxations and elastic bands of a clean wall in our DFT code, with starts or steps proposed by the learned potential PET-MAD (140 atoms): 862 s on 16 vCPUs (AMD EPYC).", "r²SCAN+rVV10 single points in our DFT code, with a search for lower electronic states (140 atoms): 60 s on 16 vCPUs (AMD EPYC).", "LDA relaxation of the unit cell in our DFT code, with starts or steps proposed by the learned potential PET-MAD, and its Berry phases (4 atoms): 16 s on 8 vCPUs (AMD EPYC).", "LDA single points in our DFT code, with a search for lower electronic states (140 atoms): 52 s on 16 vCPUs (Intel Xeon).", "HSE06 relaxation of the unit cell in our DFT code, with starts or steps proposed by the learned potential PET-MAD (4 atoms): 16 s on 8 vCPUs (AMD EPYC).", "HSE06 single points in our DFT code, with a search for lower electronic states (140 atoms): 31 s on one H200.", "r²SCAN relaxation of the unit cell in our DFT code, with starts or steps proposed by the learned potential PET-MAD, and its Berry phases (4 atoms): 21 s on 8 vCPUs (AMD EPYC).", "r²SCAN relaxations and elastic bands of a clean wall in our DFT code, with starts or steps proposed by the learned potential PET-MAD (140 atoms): 1,104 s on 16 vCPUs (AMD EPYC).", "r²SCAN single points in our DFT code, with a search for lower electronic states (140 atoms): 43 s on 16 vCPUs (AMD EPYC).", "PBEsol relaxation of the unit cell in our DFT code, with starts or steps proposed by the learned potential PET-MAD, and its Berry phases (4 atoms): 19 s on 8 vCPUs (AMD EPYC).", "PBEsol relaxations and elastic bands of a clean wall in our DFT code, with starts or steps proposed by the learned potential PET-MAD (140 atoms): 909 s on 16 vCPUs (AMD EPYC).", "PBEsol single points in our DFT code, with a search for lower electronic states (140 atoms): 29 s on 16 vCPUs (AMD EPYC)."]}